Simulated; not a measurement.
{"formula": "Sr2Au6Si", "space_group": "Fm-3m", "property": "orbital make-up of the electronic states", "method": {"name": "r²SCAN, with Löwdin's projections of the states", "program": "our DFT code", "known_error": "In our tests on 61 crystals, our DFT code and VASP agreed within 0.05 eV on a centre and 1 point on a share nine times in ten, but another choice of orbitals often changes a share by 10 to 60% of itself, and typically moves a centre by 0.1 eV, or by 0.3 for an early metal's d and 0.7 for a metal's p."}, "notes": ["Our DFT code projects the states on free atoms' orbitals, made orthogonal by Löwdin's method, and our own script averages over energy, so counts and shares are approximate.", "A shell's centre is the mean energy of the middle 80% of its filled states, over all its element's atoms, and its marks are the means around their 10% and 90% points. Its count includes its share of the bonds, so a formally empty shell has one too.", "Energies are from the Fermi level, and states are counted down to −12 eV, or −17 for Si 3p. A shell may have gaps between its marks, so its centre is a mean and needn't be a level. Weight in a distant band can pull a mark far out, and the centre too.", "Densities of states are of both spins, and are converged to about 5%, except beside narrow peaks and in dips. Those at the Fermi level are averaged over about 0.1 eV, so beside a steep edge they take in its tail.", "The empty d shell of Sr is projected on for the shares, and not for the counts.", "The d shell of Sr is wide enough to take in part of the neighbours' states, so its weight at the Fermi level can be too high.", "These states are calculated without spin–orbit coupling, which would split Au 5d."], "caution": "Some of these results are doubtful; see the notes after them.", "values": {"filled_shells": {"Au 5d": {"electrons_per_atom": 9.8, "centre_eV": -4.72, "lower_mark_eV": -6.0, "upper_mark_eV": -3.4}, "Si 3p": {"electrons_per_atom": 3.2, "centre_eV": -4.33, "lower_mark_eV": -6.9, "upper_mark_eV": -1.1}}, "states_at_the_fermi_level_per_eV_per_atom": 0.33, "mean_states_per_eV_per_atom_in_ranges_from_the_fermi_level": {"−1.5 to 0 eV": 0.3, "−0.3 to 0 eV": 0.34, "0 to 0.3 eV": 0.3, "0 to 1.5 eV": 0.38}, "shares_at_the_fermi_level_percent": {"Sr 4d": 22, "Si 3p": 15, "Au 5d": 14, "the rest": 50}, "states_at_the_fermi_level_per_eV_per_atom_of_its_element": {"Sr 4d": 0.33, "Au 5d": 0.068, "Si 3p": 0.45}}, "structure": {"cell": {"a": 9.204}, "sites": [["Sr", "8c", 0.25, 0.25, 0.25], ["Au", "24e", 0.2725, 0, 0], ["Si", "4a", 0, 0, 0]], "relaxed_in": "r²SCAN", "starting_structure": "a calculated one from the Alexandria database"}, "ground_state": {"method": "r²SCAN", "program": "our DFT code", "energy_above_hull_meV_per_atom": 67, "magnetic_order": "none"}, "notes_on_the_results": {"notes": ["Within 1.5 eV of the Fermi level the density of states, per eV and atom and averaged over about 0.1 eV, is highest (0.48) at the upper end of that range. Unaveraged, it is under 0.002, as in a gap or a very light band, from about −1.81 to −1.46 eV.", "The rest of the states lies in shells that aren't named, such as most elements' outer s, or in no orbital, as between the atoms. At the Fermi level it is so large that the named shells are a poor description. Most metals' empty p shells aren't projected on, so their neighbours' counts and shares take in part of that weight."]}, "run_times": {"this_property": ["Our DFT code, r²SCAN single point with density of states, 2 runs (9 atoms, 7×7×7 k-mesh, 13×13×13 k-mesh for the density of states): 26 to 29 s each on 4 vCPUs (AMD EPYC).", "Of these, the runs added for the analysis of the shells (methods run: r²SCAN) used 1.7 vCPU-minutes.", "Of these, the runs added for the analysis of the Fermi level (methods run: r²SCAN) used 1.9 vCPU-minutes.", "A calculation may also rest on runs that weren't added for it."]}}